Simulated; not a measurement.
{"formula": "MgTi2O5", "space_group": "Cmcm", "property": "a calculation that gave no result", "of": "the cohesive energy", "method": {"name": "diffusion Monte Carlo on cohesion, starting from the crystal as relaxed in r²SCAN", "program": "Quantum ESPRESSO 7.5; QMCPACK 4.4.0", "in_general": "Fixed-node diffusion Monte Carlo on LDA's orbitals with ccECP pseudopotentials, extrapolated from two supercells and two time steps, without vibrations or spin–orbit coupling. In our tests this set-up missed twelve simple crystals' measurements without zero-point energy (Goldzak et al., 2022) by 0.05 eV per atom on average and 0.12 at most. r²SCAN's average was 0.06. This set-up missed some compounds of Ti or later groups' metals by up to 0.8. Quantum ESPRESSO gives the crystal's orbitals and size corrections, and QMCPACK its energy. The free atoms are QMCPACK's on PySCF's orbitals, or PySCF's alone for H, Li, Be, Na and Mg. Our own scripts extrapolate the energies.", "caveats": ["Real samples have Mg and Ti partly exchanged. This is the fully ordered structure."]}, "notes": ["Its times may leave out other runs that it had begun."], "structure": {"cell": {"a": 3.728, "b": 9.724, "c": 10.015}, "sites": [["Mg", "4c", 0, 0.196, 0.25], ["Ti", "8f", 0, 0.1328, 0.5672], ["O", "4c", 0, 0.7833, 0.25], ["O", "8f", 0, 0.0465, 0.113], ["O", "8f", 0, 0.3137, 0.0623]], "relaxed_in": "r²SCAN", "starting_structure": "a calculated one from the Materials Project"}, "notes_on_the_results": {"notes": ["The calculation failed on MgTi₂O₅ in Cmcm. In one of its supercells the walk, or the fit of its trial wavefunction, was unstable."]}, "run_times": {"this_calculation": ["Quantum ESPRESSO, LDA ground states without and with the KZK finite-size correction (16 atoms, 48 k-points, 500 Ry cutoff): 15 min on 32 vCPUs (Intel Xeon)."]}}